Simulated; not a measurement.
{"property": "hyperfine couplings of a paramagnetic defect, as ESR and ENDOR would see them", "host": "silicon", "formula": "Si", "defect": "an interstitial Tc", "symbol": "Tc_i", "charge": 0, "spin_S": "1/2", "method": "Every coupling is calculated by DFT, and not measured, in the plane-wave PAW program VASP 6.6.1 (a patched build), with the tensors as in Szász, Hornos, Marsman and Gali (Phys. Rev. B 88, 075202). Each is under its method's name: the screened hybrid HSE06; DD-PBE0, an unscreened hybrid with a share of 1/ε∞ = 0.089 of exact exchange (with ε∞ from HSE06 in our DFT code); the meta-GGA r²SCAN; or the GGA PBEsol. With less exact exchange a trapped carrier tends to spread further. The cell has 216 sites, on r²SCAN's lattice from our DFT code, with the Γ point alone, a cutoff of 400 eV and the PAW files Si_GW and Tc_sv_GW. The starting structure and the spin came from an earlier search over sites, shapes and spins, in r²SCAN and HSE06 in our DFT code. HSE06 relaxed it at that spin, aiming at forces under 0.05 eV/Å. Each method was then made self-consistent at that one structure and spin, from HSE06's orbitals. To show the one k-point's error, which is probably smaller in the hybrids, PBEsol was also run on a 2×2×2 Monkhorst–Pack mesh. The contact term includes VASP's perturbative term for the core's polarisation at Tc, which VASP finds with a GGA's potential in every method. It leaves out the frozen core's polarisation at Si. The calculation is scalar-relativistic, with no spin–orbit coupling, and so has no g shift and no orbital term. It has no vibrations either. Nuclear spins, moments and abundances are from EasySpin's table, after Stone (IAEA INDC(NDS)-0658 and 0650).", "lab_check": "For transition-metal guests' own nuclei, the method missed its check against 28 measured couplings: HSE06's median error in a coupling's size was 39%, with 8 within 30%. DD-PBE0's was 39%, r²SCAN's 51% and PBEsol's 48%. Even the 16 d³ and d⁵ ions of V to Fe, which have little orbital moment, were all too small in size in HSE06, by 30 to 57%. The 5 d⁷ and d⁸ ions of Co, Ni and Cu, whose orbital term is left out, were all too large, by 15 to 216%. For nuclei other than transition-metal guests' own, the method passed its check against 73 measured couplings of 45 centres: HSE06's median error in a coupling's size was 7%, with 65 within 30%. DD-PBE0's was 7%, r²SCAN's 10% and PBEsol's 19%. HSE06's median error in 16 measured quadrupole couplings' sizes was 8%, and 58 of 71 centres had the point group of their source's model. Signs weren't checked, and many of the measured values were read from abstracts or from others' tables. Another 8 measured centres have no finished calculation.", "known_error": "In tests in HSE06 on a few centres, the largest coupling of the atom with the most spin changed by up to 7% in a cell twice as large (5 centres, in SiC, AlN, Si₃N₄ and HfO₂), by up to 3% with a higher cutoff and finer grids (9 centres), and by under 1% when relaxed further (10). In the first two of those tests, weaker couplings changed by up to 11% and 6%. All of those were at the Γ point. For five more centres in smaller cells of InGaZnO₄, In₂O₃ and ZnO, three of them at a mean-value point, the higher cutoff and finer grids changed none by over 4%. In narrower gaps the spin reaches further, and the errors are larger: for Se⁺ in Si, in PBEsol, 512 sites on a mesh changed the nearest Si's coupling by about 20%, and a weaker one by over a factor of two. Each PAW file was tested on a few small radicals or free ions, against all-electron X2C in PySCF in the same functional, with the coupling's operator by our own code. Each isotope below has VASP's error in a for the worst test with s-like spin, and for the worst with pure p or d spin, whose a comes from polarisation alone, where there was such a test. Those errors are percentages of the all-electron HSE06 value, and a positive one lies on the side away from zero. With p or d spin, much of r²SCAN's and PBEsol's difference from HSE06 in a is this error in the core's treatment, so b and the atoms' spins compare the functionals more fairly. The field gradients weren't tested in that way. Quadrupole couplings of B, Zn, Ga, Ge and In may be somewhat off. Searching 47 defects again, with three times the random moves, found a state that was over 0.1 eV lower at 5 of their 154 stable charges (3%), all in oxides.", "definitions": "Couplings are for H = S·A·I, with the state's whole spin S, and include the sign of the isotope's magnetic moment. The isotropic part a is the contact term. The axial part b is half of the dipolar principal value of largest size, so an axial tensor has a + 2b along its axis and a − b across it. At g = 2, 28.0 MHz splits a line by 1 mT. Vzz is the electric field gradient's principal value of largest size, and η is |Vxx − Vyy|/|Vzz|. In the methods other than HSE06, b and Vzz are from the principal values whose axes lie nearest to HSE06's. An atom's spin is the net spin, in electrons, of all the space that is nearer to it than to any other atom, so a vacancy's is shared among its neighbours. The parts by angular momentum are those within its PAW sphere, which misses much of a diffuse orbital and can take in some of a neighbour's. Places are in Å from the defect's middle. They and the axes are in the Cartesian frame of the primitive cell below. A small v is a vacancy.", "notes": ["In PBEsol and PBEsol on the mesh a level is partly filled, or a filled one lies above an empty one, so there the state isn't a gapped ground state at this spin.", "In PBEsol the largest coupling of the atom with the most spin differs between the one k-point and the mesh by 30% of the larger, so the other methods' values may be rough too.", "Spin lies in the d shell of Tc. Except in high-spin d⁵ and octahedral d³, the missing orbital term can change its couplings by up to a factor of three, or even their sign."], "structure_in_HSE06": {"in_words": "One Tc lies between the sites, with 10 Si at 2.43 to 2.74 Å.", "atoms_as_element_x_y_z_spin": ["Tc 0.00 0.00 0.00 0.52", "Si 1.40 1.40 -1.41 0.07", "Si 1.40 -1.42 1.40 0.07", "Si -1.42 1.40 1.40 0.07", "Si -1.42 -1.42 -1.41 0.07", "Si -0.01 -0.01 2.71 0.00", "Si 2.72 -0.01 -0.01 0.00", "Si -0.01 2.72 -0.01 0.00", "Si -0.01 -0.01 -2.73 0.00", "Si -2.74 -0.01 -0.01 0.00", "Si -0.01 -2.74 -0.01 0.00"]}, "spin_on_all_atoms_by_element": {"HSE06": {"Si": 0.48, "Tc": 0.52}, "DD-PBE0": {"Si": 0.6, "Tc": 0.4}, "r²SCAN": {"Si": 0.57, "Tc": 0.43}, "PBEsol": {"Si": 0.73, "Tc": 0.27}, "PBEsol on the mesh": {"Si": 0.65, "Tc": 0.35}}, "isotopes": {"⁹⁹Tc": {"I": "9/2", "γ/2π_MHz/T": 9.629, "Q_barn": -0.129, "natural_abundance_percent": 0.0, "tests_on_radicals": {"with pure d spin": {"all_electron_a_in_HSE06_MHz": -621, "VASP's_error_percent": {"HSE06": 1, "r²SCAN": 2, "PBEsol": 0}}}}, "²⁹Si": {"I": "1/2", "γ/2π_MHz/T": -8.465, "natural_abundance_percent": 4.6832, "tests_on_radicals": {"with s-like spin": {"all_electron_a_in_HSE06_MHz": -416, "VASP's_error_percent": {"HSE06": 1, "r²SCAN": -5, "PBEsol": 2}}, "with pure p spin": {"all_electron_a_in_HSE06_MHz": -145, "VASP's_error_percent": {"HSE06": 3, "r²SCAN": -15, "PBEsol": 8}}, "VASP's_error_in_b_in_HSE06_percent": -1}}}, "about_the_shells": "No symmetry was imposed on the runs. The approximate point group has those of the crystal's operations that keep the nearby atoms within 0.07 Å (0.2 Å in a flexible network, if its bonds match), and the main spins and their couplings within 15%, in HSE06 or on a mesh if one was run. Spins and tensors are averaged over it, since the supercell and its k-point often have less symmetry than the defect. Where they split like nuclei by more than that, the group found is too low. A shell is the nuclei of one element that lie about as far from the defect's middle and whose principal values match within about 5% of the largest, by symmetry or by chance. Its values are their mean, and its place, neighbours and axis are those of one of them. Only the defect's own atoms, those with the most spin and the most strongly coupled are given, and none that lies nearly as close to the defect's image in the next cell. The values are for one frozen structure, whose spin can be gathered on fewer atoms than ESR finds. A real centre that hops or tunnels between like distortions shows their average, and one on another of the host's sites may differ.", "approximate_point_group": "D2d", "shells": [{"nucleus": "⁹⁹Tc", "count": 1, "role": "the defect's own and the one with the most spin in HSE06", "caution": "Some of these results are doubtful; see the notes after them.", "place_Å": "0.00 0.00 0.00", "neighbours": "10 Si at 2.43 to 2.74 Å", "spin_on_each_atom": {"HSE06": 0.52, "DD-PBE0": 0.4, "r²SCAN": 0.431, "PBEsol": 0.265, "PBEsol on the mesh": 0.355}, "spin_in_its_sphere_in_HSE06": {"s": 0.002, "p": 0.001, "d": 0.464}, "isotropic_a_MHz": {"HSE06": -186, "DD-PBE0": -129, "r²SCAN": -199, "PBEsol": -62.2, "PBEsol on the mesh": -89.0}, "core's_part_of_a_in_HSE06_MHz": -43.5, "axial_b_MHz": {"HSE06": -63.1, "DD-PBE0": -50.1, "r²SCAN": -46.4}, "principal_values_in_HSE06_MHz": [-313, -123, -123], "axis_of_b_in_HSE06": "0.00 0.00 1.00", "quadrupole_coupling_eQVzz/h_MHz": {"HSE06": -22.6, "DD-PBE0": -17.3, "r²SCAN": -16.5, "PBEsol": -4.41, "PBEsol on the mesh": -7.63}, "η_in_HSE06": 0.0, "notes_on_the_results": {"caution": ["Between the one k-point and the mesh, PBEsol differs by over a third in this shell's quadrupole coupling, so every method is rough there."]}}, {"nucleus": "²⁹Si", "count": 4, "place_Å": "-1.42 -1.42 -1.41", "from_the_nearest_atom_with_the_most_spin_Å": 2.45, "neighbours": "4 Si at 2.33 to 2.39 Å and 1 Tc at 2.45 Å", "spin_on_each_atom": {"HSE06": 0.07, "DD-PBE0": 0.07, "r²SCAN": 0.075, "PBEsol": 0.064, "PBEsol on the mesh": 0.064}, "spin_in_its_sphere_in_HSE06": {"s": 0.001, "p": 0.026}, "isotropic_a_MHz": {"HSE06": -6.65, "DD-PBE0": -4.58, "r²SCAN": -13.6, "PBEsol": -5.11, "PBEsol on the mesh": -5.21}, "axial_b_MHz": {"HSE06": -9.14, "DD-PBE0": -8.79, "r²SCAN": -9.53, "PBEsol": -4.33, "PBEsol on the mesh": -4.85}, "principal_values_in_HSE06_MHz": [-24.9, 2.95, 2.04], "axis_of_b_in_HSE06": "0.71 -0.71 0.00"}, {"nucleus": "²⁹Si", "count": 8, "place_Å": "-4.09 -1.37 1.35", "from_the_nearest_atom_with_the_most_spin_Å": 4.52, "neighbours": "4 Si at 2.35 to 2.36 Å", "spin_on_each_atom": {"HSE06": 0.007, "DD-PBE0": 0.008, "r²SCAN": 0.007, "PBEsol": 0.007, "PBEsol on the mesh": 0.007}, "spin_in_its_sphere_in_HSE06": {"s": 0.002, "p": 0.002}, "isotropic_a_MHz": {"HSE06": -17.8, "DD-PBE0": -17.7, "r²SCAN": -18.6, "PBEsol": -13.2, "PBEsol on the mesh": -15.4}, "axial_b_MHz": {"HSE06": -0.79, "DD-PBE0": -0.74, "r²SCAN": -0.79, "PBEsol": -0.41, "PBEsol on the mesh": -0.55}, "principal_values_in_HSE06_MHz": [-19.3, -17.3, -16.7], "axis_of_b_in_HSE06": "-0.55 -0.45 0.71"}, {"nucleus": "²⁹Si", "count": 4, "place_Å": "-2.74 -0.01 -0.01", "from_the_nearest_atom_with_the_most_spin_Å": 2.74, "neighbours": "4 Si at 2.35 to 2.39 Å and 1 Tc at 2.74 Å", "spin_on_each_atom": {"HSE06": 0.002, "DD-PBE0": 0.008, "r²SCAN": 0.002, "PBEsol": 0.011, "PBEsol on the mesh": 0.011}, "spin_in_its_sphere_in_HSE06": {"s": -0.002, "p": -0.009, "d": 0.005}, "isotropic_a_MHz": {"HSE06": 14.6, "DD-PBE0": 11.7, "r²SCAN": 16.6, "PBEsol": 5.56, "PBEsol on the mesh": 5.4}, "axial_b_MHz": {"HSE06": -0.8, "DD-PBE0": -0.38, "r²SCAN": -0.71, "PBEsol": -0.04, "PBEsol on the mesh": -0.05}, "principal_values_in_HSE06_MHz": [15.8, 15.0, 13.0], "axis_of_b_in_HSE06": "0.00 -0.63 0.77"}, {"nucleus": "²⁹Si", "count": 8, "place_Å": "-1.37 4.08 4.08", "from_the_nearest_atom_with_the_most_spin_Å": 5.93, "neighbours": "4 Si at 2.36 Å", "spin_on_each_atom": {"HSE06": 0.006, "DD-PBE0": 0.007, "r²SCAN": 0.007, "PBEsol": 0.007, "PBEsol on the mesh": 0.005}, "spin_in_its_sphere_in_HSE06": {"s": 0.001, "p": 0.001}, "isotropic_a_MHz": {"HSE06": -7.66, "DD-PBE0": -8.82, "r²SCAN": -9.65, "PBEsol": -7.66, "PBEsol on the mesh": -6.8}, "axial_b_MHz": {"HSE06": -0.53, "DD-PBE0": -0.57, "r²SCAN": -0.64, "PBEsol": -0.43, "PBEsol on the mesh": -0.4}, "principal_values_in_HSE06_MHz": [-8.72, -7.23, -7.02], "axis_of_b_in_HSE06": "0.75 0.37 0.55"}, {"nucleus": "²⁹Si", "count": 4, "place_Å": "-2.76 -2.76 -2.76", "from_the_nearest_atom_with_the_most_spin_Å": 4.78, "neighbours": "4 Si at 2.33 to 2.36 Å", "spin_on_each_atom": {"HSE06": 0.004, "DD-PBE0": 0.005, "r²SCAN": 0.004, "PBEsol": 0.008, "PBEsol on the mesh": 0.006}, "spin_in_its_sphere_in_HSE06": {"s": -0.001, "p": -0.003, "d": 0.002}, "isotropic_a_MHz": {"HSE06": 6.36, "DD-PBE0": 5.34, "r²SCAN": 6.14, "PBEsol": 3.92, "PBEsol on the mesh": 3.25}, "axial_b_MHz": {"HSE06": 0.22, "DD-PBE0": 0.17, "r²SCAN": 0.28, "PBEsol": 0.09, "PBEsol on the mesh": 0.12}, "principal_values_in_HSE06_MHz": [6.79, 6.28, 5.99], "axis_of_b_in_HSE06": "0.59 0.59 0.55"}, {"nucleus": "²⁹Si", "count": 8, "place_Å": "5.43 -2.73 -0.01", "from_the_nearest_atom_with_the_most_spin_Å": 6.08, "neighbours": "4 Si at 2.36 Å", "spin_on_each_atom": {"HSE06": 0.004, "DD-PBE0": 0.005, "r²SCAN": 0.005, "PBEsol": 0.004, "PBEsol on the mesh": 0.003}, "spin_in_its_sphere_in_HSE06": {"p": 0.002}, "isotropic_a_MHz": {"HSE06": -3.84, "DD-PBE0": -4.68, "r²SCAN": -4.95, "PBEsol": -5.59, "PBEsol on the mesh": -5.35}, "axial_b_MHz": {"HSE06": -0.51, "DD-PBE0": -0.6, "r²SCAN": -0.62, "PBEsol": -0.48, "PBEsol on the mesh": -0.39}, "principal_values_in_HSE06_MHz": [-4.86, -3.37, -3.3], "axis_of_b_in_HSE06": "0.72 -0.61 0.33"}, {"nucleus": "²⁹Si", "count": 8, "place_Å": "2.71 5.44 -5.46", "from_the_nearest_atom_with_the_most_spin_Å": 8.17, "neighbours": "4 Si at 2.35 to 2.36 Å", "spin_on_each_atom": {"HSE06": 0.003, "DD-PBE0": 0.004, "r²SCAN": 0.004, "PBEsol": 0.004, "PBEsol on the mesh": 0.004}, "spin_in_its_sphere_in_HSE06": {"p": 0.001}, "isotropic_a_MHz": {"HSE06": -3.09, "DD-PBE0": -3.92, "r²SCAN": -4.06, "PBEsol": -4.25, "PBEsol on the mesh": -3.52}, "axial_b_MHz": {"HSE06": -0.28, "DD-PBE0": -0.33, "r²SCAN": -0.36, "PBEsol": -0.28, "PBEsol on the mesh": -0.26}, "principal_values_in_HSE06_MHz": [-3.64, -2.82, -2.8], "axis_of_b_in_HSE06": "0.78 0.51 -0.37"}], "agreement_between_methods": {"about": "Each is against HSE06. The overlap is 1 − Σ|s − s′|/Σ(|s| + |s′|) over all atoms, and is 1 where their spins are the same. The counts and the mean are over the shells above that have a principal value of 5 MHz or more in HSE06, and the mean is of the changes' sizes, in the principal value whose axis lies nearest to that of HSE06's largest.", "DD-PBE0": {"overlap_of_the_atoms'_spins": 0.88, "shells_with_the_same_sign_of_a": "6 of 6", "same_strongest_shell": true, "mean_change_in_the_largest_principal_value_percent": 16}, "r²SCAN": {"overlap_of_the_atoms'_spins": 0.91, "shells_with_the_same_sign_of_a": "6 of 6", "same_strongest_shell": true, "mean_change_in_the_largest_principal_value_percent": 13}, "PBEsol": {"overlap_of_the_atoms'_spins": 0.73, "shells_with_the_same_sign_of_a": "6 of 6", "same_strongest_shell": true, "mean_change_in_the_largest_principal_value_percent": 42}}, "host_crystal": {"space_group": "Fd-3m", "primitive_cell_Å": ["0.0000 2.7221 -2.7221", "-2.7221 -2.7221 0.0000", "0.0000 2.7221 2.7221"], "supercell_matrix": [[-3, -6, -3], [-3, 0, 3], [-3, 0, -3]], "nearest_image_Å": 16.3}, "run_times": ["a rough start in PBEsol or PBEsol+U, an HSE06 relaxation, and the couplings in HSE06 and then in the three other methods, and in PBEsol on a mesh, in VASP (217 atoms): 11,522 s on 32 vCPUs (Intel Xeon)."]}